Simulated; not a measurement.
{"formula": "Pb2TiO4", "space_group": "Pnma", "property": "dielectric response", "method": {"name": "r²SCAN perturbation theory, at 0 K", "program": "dft", "known_error": "In our tests of r²SCAN on salts of Pb or Bi, without spin–orbit coupling, no electronic permittivity under 10 was compared with a measurement."}, "notes": ["The indices and the reflectance, at normal incidence, hold well below the gap and above the vibrations, and the polarisability is by Clausius and Mossotti's relation. A single permittivity is a mean over directions, and the single index and the reflectance follow from the mean electronic permittivity. The principal indices are listed lowest first, and the birefringence is their spread.", "Tensors have x along a and y in the plane of a and b, and a Born tensor is that of the atom at its site's listed position, with a row for each direction of the field. An element's sites are numbered in the structure's order.", "The listed frequencies are harmonic, at Γ and transverse, with each degenerate set given once, and a negative one is imaginary. Stability away from Γ wasn't calculated.", "The remaining notes are on the crystal's structure and ground state.", "The gap in r²SCAN is typically 20 to 30% too narrow, by our tests.", "With spin–orbit coupling a gap in r²SCAN is usually too narrow, so it needn't be nearer the real one than the gap without."], "caution": "The crystal's structure or ground state is in some doubt; see the notes after the results.", "structure": {"cell": {"a": 11.866, "b": 7.437, "c": 5.643}, "sites": [["Pb", "4a", 0, 0, 0], ["Pb", "4c", 0.2194, 0.25, 0.4924], ["Ti", "4c", 0.4015, 0.25, 0.9314], ["O", "4c", 0.0416, 0.25, 0.708], ["O", "4c", 0.4111, 0.25, 0.2548], ["O", "8d", 0.1672, 0.5589, 0.2909]], "relaxed_in": "r²SCAN", "starting_structure": "a calculated one from the Alexandria database"}, "values": {"static_permittivity": null, "electronic_permittivity": 4.8, "ionic_permittivity": null, "refractive_index": 2.19, "principal_refractive_indices": [2.138, 2.185, 2.247], "birefringence": 0.108, "reflectance_below_the_gap": 0.139, "electronic_polarisability_Å3_per_formula_unit": 16.6, "static_permittivity_tensor": null, "electronic_permittivity_tensor": [[4.57, 0, 0], [0, 4.77, 0], [0, 0, 5.05]], "born_charges_e": [{"site": "Pb1", "mean": 3.35, "tensor": [[2.44, -0.97, 0.26], [-1.12, 3.79, -0.71], [0.23, -0.39, 3.81]]}, {"site": "Pb2", "mean": 3.42, "tensor": [[4.1, 0, 0.04], [0, 3.38, 0], [-0.14, 0, 2.79]]}, {"site": "Ti", "mean": 3.35, "tensor": [[2.76, 0, 0.11], [0, 2.79, 0], [0.22, 0, 4.51]]}, {"site": "O1", "mean": -2.49, "tensor": [[-3.3, 0, 0.16], [0, -1.89, 0], [-0.12, 0, -2.28]]}, {"site": "O2", "mean": -2.79, "tensor": [[-1.87, 0, -0.17], [0, -1.95, 0], [-0.27, 0, -4.54]]}, {"site": "O3", "mean": -2.42, "tensor": [[-2.06, 0.57, 0.22], [0.38, -3.06, 0.01], [0.28, -0.33, -2.15]]}], "infrared_active_frequencies_cm-1": [-95, -76, -31, 37, 46, 57, 59, 62, 66, 75, 78, 79, 102, 117, 117, 119, 150, 159, 184, 194, 229, 260, 264, 284, 291, 323, 347, 374, 604, 625, 631, 644, 687, 724, 724], "permittivity_that_each_adds": null, "other_optical_frequencies_cm-1": [-77, -71, 7, 36, 45, 53, 53, 56, 65, 70, 82, 98, 114, 117, 155, 155, 166, 168, 177, 183, 190, 221, 226, 232, 238, 240, 281, 286, 288, 290, 305, 316, 370, 373, 379, 396, 424, 620, 636, 637, 656, 661, 670, 672, 729, 734], "highest_polar_longitudinal_frequency_cm-1": 757}, "ground_state": {"method": "r²SCAN", "program": "dft", "energy_above_hull_meV_per_atom": 104, "magnetic_order": "none"}, "notes_on_the_results": {"notes": ["The static permittivity is too unsure to count as a result. A vibration at Γ is imaginary, at 95i cm⁻¹, so in r²SCAN the crystal would distort, unless zero-point motion or heat holds it. The ions' response holds only at a minimum. Moving the atoms along the vibration at 95i cm⁻¹ would lower the space group to Pna2_1. From the electrons and the real vibrations alone, the static permittivity would be 33.2 along a, 22.7 along b and 20.4 along c, with a mean of 25.4.", "The lowest optical vibration's kinetic energy is 76% O and 20% Pb, and the highest one's 97% O.", "By site, the lowest vibration's kinetic energy is 65% O3, 15% Pb2 and 11% O2.", "The structure's symmetry forbids piezoelectricity.", "The remaining notes are on the crystal's structure and ground state.", "Another structure of this formula, one built by analogy in space group P4_2/mbc, lies 84 meV per atom below the crystal."]}, "run_times": {"this_property": ["r²SCAN DFPT Γ-point phonons, permittivity and Born charges with their ground state (28 atoms, 16 k-points, further k-points of its own for the field's response): 2.4 min on 16 vCPUs (AMD EPYC)."]}}